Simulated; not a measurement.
{"formula": "Cu2Au2Sb", "space_group": "P4/mbm", "property": "Bader charges", "method": {"name": "r²SCAN, with Bader's analysis of the density", "program": "our DFT code", "known_error": "In our tests on over 100 crystals, our DFT code's and VASP's mean charges of an element differed by 0.01 e in the median, and by about 0.3 e at most, in perchlorates, where our DFT code's match a calculation with all the electrons."}, "notes": ["A Bader charge is not an oxidation state: in a salt it's usually smaller, and in an alloy it also counts how the atoms share the space.", "Our own script averages the atoms' charges, and gives any maximum of the density on a bond between two like atoms of a non-metal or metalloid to those atoms.", "Electrons between the atoms, as in an electride, count as an atom's unless the density has a maximum there.", "The values leave out spin–orbit coupling."], "structure": {"cell": {"a": 6.984, "c": 3.438}, "sites": [["Cu", "4g", 0.1358, 0.6358, 0], ["Au", "4h", 0.3454, 0.8454, 0.5], ["Sb", "2a", 0, 0, 0]], "relaxed_in": "r²SCAN", "starting_structure": "a calculated one from the Alexandria database"}, "values": {"mean_charges_e": {"Cu": 0.26, "Au": -0.42, "Sb": 0.32}, "mean_basin_volumes_Å3": {"Cu": 11.4, "Au": 20.0, "Sb": 21.0}}, "ground_state": {"method": "r²SCAN", "program": "our DFT code", "energy_above_hull_meV_per_atom": 134, "magnetic_order": "none"}, "run_times": {"this_property": ["Our DFT code, r²SCAN single point with Bader charges (10 atoms, 504 k-points): 53 s on 4 vCPUs (Intel Xeon)."]}}